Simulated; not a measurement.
{"material": "amorphous Ge₁₆Sb₁₆Se₆₈", "family": "infrared chalcogenide glasses", "design": {"base": "Se", "second": "Sb", "second_percent": 16, "third": "Ge", "third_percent": 16, "fourth": null, "fourth_percent": 0}, "nominal_atomic_percent": {"Ge": 16.0, "Sb": 16.0, "Se": 68.0}, "method": "One cell of this glass, which learned potentials quenched from the melt and DFT then relaxed. One cell's values scatter about the glass's. The melts were cooled under a load, which was chosen to bring six trial glasses near their measured densities. So fast a quench leaves more disorder than a real glass has, and the composition may really crystallise or unmix. VASP then calculated the cells in r²SCAN+rVV10 at one k-point, without spin. A cell counts as relaxed if no force is over 0.15 eV/Å. A learned potential proposes how the ions follow a strain or a field, and directions in which it slides are pinned. That can leave one cell's modulus a fifth too high. The moduli are Voigt's averages, an upper bound. Neighbours are counted within 0.4 Å of the sum of their covalent radii but not across four-membered rings, and their means are over the atoms. The mean bond length averages each kind of bond's median. The formation energy is from the elements' crystals and molecules, whose runs had their own cutoff and k-meshes, with no correction. The electrons' responses are plain r²SCAN's. The spectrum is of independent electrons on a finer mesh, with the empty bands raised by HSE06's shift. Tauc's line is fitted where α is 100,000 to 400,000 per cm. The index is at 1550 nm, from that spectrum alone. The index leaves out the defects' absorption, below the Tauc gap or under 0.25 eV in r²SCAN. A nearly gapless cell's index can be a fifth from the others'.", "check_against_measurements": {"summary": "Against measurements on chalcogenide films and glasses, this method's mean error, and its root-mean-square error in a change, were: density 3% low and 4% (32 cases, and 1 with no value); Young's modulus 14% low and 20% (32 cases); index 7% high and 11% (18 cases); dielectric constant κ 4% high and 24% (8 cases, and 2 with no value); Tauc gap 22% low and 29% (27 cases). Over amorphous materials of all sorts, they were 1% high and 2% for 50 bond lengths, and 1% high and 13% for 53 coordination numbers. Between like materials the Tauc gap did no better than predicting no change. There were too few cases to judge dielectric constant κ. No formation energy or thermal conductivity was compared.", "properties": {"density": {"bar": "met", "least_change_taken_as_resolved": "10%"}, "Young's modulus": {"bar": "missed, with an error in a change of 20%, against a bar of 13% and 44% for predicting no change", "least_change_taken_as_resolved": "22%"}, "refractive index": {"bar": "missed, with an error in a change of 11%, against a bar of 3.5% and 22% for predicting no change", "least_change_taken_as_resolved": "13%"}, "mean bond length": {"bar": "missed, with an error in a change of 2.7% among films, against a bar of 2% and 22% for predicting no change", "least_change_taken_as_resolved": "4%"}, "mean coordination number": {"bar": "missed, with an error in a change of 13% (15% among films), against a bar of 10% and 69% for predicting no change", "least_change_taken_as_resolved": "17%"}}, "failed": {"Tauc gap, between like materials": "an error in a change of 29%, against a bar of 9% and 24% for predicting no change"}}, "atoms_in_the_cell": {"Ge": 16, "Sb": 16, "Se": 68}, "density_g_per_cm3": 4.533, "youngs_modulus_gpa": 16.695, "mean_coordination": 2.54, "mean_bond_length_angstrom": 2.475, "formation_energy_ev_per_atom": -0.168, "bulk_modulus_gpa": 14.276, "shear_modulus_gpa": 6.396, "failures": [], "structure_from_the_learned_potential": {"cubic_cell_side_angstrom": 14.585, "positions_angstrom": {"Ge": [[11.182, 7.73, 9.84], [3.134, 0.061, 6.167], [3.897, 8.011, 11.517], [12.61, 7.468, 0.772], [0.704, 6.04, 2.782], [7.32, 8.996, 3.491], [13.621, 9.489, 7.593], [2.005, 0.713, 14.539], [6.526, 4.837, 7.135], [10.318, 9.64, 2.84], [3.702, 5.025, 4.454], [0.281, 1.714, 11.265], [7.143, 12.808, 9.103], [10.918, 1.743, 6.869], [9.451, 0.29, 0.798], [1.818, 0.608, 8.934]], "Sb": [[7.634, 3.748, 10.107], [12.049, 12.815, 6.469], [5.156, 0.84, 13.63], [1.547, 11.296, 4.383], [11.867, 11.738, 10.6], [7.152, 3.21, 3.819], [9.148, 5.989, 1.035], [12.412, 13.951, 13.68], [13.777, 5.059, 10.289], [4.191, 10.605, 8.788], [11.87, 4.876, 6.296], [1.599, 7.389, 14.239], [6.059, 5.458, 13.443], [8.545, 13.609, 12.274], [11.812, 13.392, 2.852], [8.343, 11.249, 6.356]], "Se": [[7.496, 14.535, 2.148], [2.209, 3.159, 4.576], [9.26, 8.973, 10.446], [5.74, 8.244, 1.866], [0.68, 8.129, 6.48], [11.492, 9.127, 6.446], [6.412, 2.655, 8.071], [3.032, 10.094, 12.358], [14.019, 12.865, 1.195], [0.967, 14.484, 1.962], [3.536, 12.908, 4.574], [8.795, 0.883, 6.257], [0.412, 14.069, 10.471], [8.138, 5.028, 5.405], [4.398, 1.79, 5.238], [10.505, 3.655, 8.177], [14.337, 11.711, 7.631], [8.643, 5.432, 13.108], [14.045, 5.177, 7.714], [2.477, 10.26, 2.091], [7.148, 0.236, 10.341], [3.135, 13.829, 13.087], [2.524, 6.174, 12.142], [11.355, 5.745, 11.036], [4.388, 5.718, 6.634], [13.298, 8.818, 9.906], [10.874, 14.145, 11.192], [2.435, 9.648, 6.222], [8.712, 1.371, 13.407], [11.658, 5.302, 0.993], [7.032, 9.116, 7.282], [2.678, 7.005, 3.661], [10.843, 9.064, 0.596], [4.765, 10.408, 1.614], [9.377, 12.135, 8.567], [7.373, 6.082, 8.969], [6.142, 13.49, 0.556], [1.044, 5.067, 0.664], [0.162, 1.906, 13.613], [13.781, 7.85, 13.329], [12.175, 2.562, 5.082], [5.424, 3.877, 11.5], [5.792, 9.184, 5.298], [12.818, 2.659, 10.602], [13.917, 7.999, 2.685], [14.547, 4.387, 4.213], [3.688, 2.146, 0.771], [5.349, 4.744, 2.77], [13.55, 13.977, 4.658], [6.338, 12.873, 6.87], [12.117, 10.671, 3.896], [10.255, 12.685, 0.115], [2.1, 10.95, 10.396], [2.159, 2.636, 10.15], [12.234, 0.223, 8.117], [9.324, 7.816, 4.044], [8.348, 10.972, 2.618], [4.006, 8.038, 9.183], [6.059, 11.246, 10.534], [9.664, 13.711, 4.953], [8.616, 3.527, 1.716], [0.921, 0.76, 6.752], [3.822, 14.056, 8.406], [11.307, 1.286, 1.809], [10.211, 10.344, 12.069], [6.053, 7.854, 12.441], [13.455, 11.806, 12.665], [10.489, 7.305, 7.619]]}}, "structure_relaxed_by_dft": {"cubic_cell_side_angstrom": 14.592, "positions_angstrom": {"Ge": [[11.097, 7.763, 9.756], [3.145, 0.081, 6.244], [3.904, 7.943, 11.655], [12.655, 7.447, 0.761], [0.658, 6.087, 2.886], [7.22, 9.082, 3.359], [13.726, 9.455, 7.719], [1.981, 0.786, 14.444], [6.674, 4.905, 7.038], [10.179, 9.729, 2.612], [3.825, 5.081, 4.366], [0.124, 1.744, 11.303], [7.063, 12.816, 9.266], [11.011, 1.623, 6.703], [9.298, 0.28, 0.936], [1.774, 0.689, 9.001]], "Sb": [[7.725, 3.717, 10.015], [12.331, 12.684, 6.539], [5.166, 1.014, 13.636], [1.572, 11.114, 4.581], [11.811, 11.741, 10.56], [7.207, 3.191, 3.822], [9.246, 5.939, 1.063], [12.304, 13.974, 13.643], [13.641, 5.05, 10.337], [4.081, 10.587, 8.97], [12.025, 4.803, 6.151], [1.633, 7.314, 14.348], [6.069, 5.391, 13.444], [8.48, 13.611, 12.354], [11.957, 13.507, 2.86], [8.221, 11.213, 6.529]], "Se": [[7.274, 14.57, 2.178], [2.391, 3.195, 4.666], [9.175, 9.004, 10.374], [5.693, 8.088, 1.839], [0.739, 8.006, 6.667], [11.575, 9.355, 6.583], [6.444, 2.719, 7.958], [3.031, 9.993, 12.559], [14.047, 12.87, 1.151], [1.179, 14.301, 1.842], [3.419, 12.931, 4.625], [9.015, 0.707, 5.697], [0.332, 14.114, 10.488], [8.24, 5.094, 5.254], [4.473, 1.696, 5.141], [10.47, 3.532, 7.944], [14.561, 11.67, 7.726], [8.666, 5.375, 13.184], [14.049, 5.146, 7.79], [2.459, 10.231, 2.225], [7.036, 0.257, 10.524], [3.157, 14.122, 12.822], [2.591, 6.051, 12.302], [11.182, 5.735, 10.899], [4.618, 5.948, 6.457], [13.237, 8.827, 10.001], [10.828, 14.152, 11.245], [2.553, 9.473, 6.369], [8.749, 1.352, 13.485], [11.749, 5.249, 0.855], [6.889, 9.01, 7.081], [2.749, 7.026, 3.517], [10.763, 8.884, 0.465], [4.723, 10.26, 1.592], [9.313, 12.265, 8.694], [7.596, 6.082, 8.879], [6.008, 13.538, 0.485], [0.818, 5.054, 0.766], [0.016, 1.883, 13.664], [13.874, 7.936, 13.38], [12.458, 2.456, 5.066], [5.484, 3.973, 11.353], [5.815, 9.842, 5.159], [12.665, 2.655, 10.625], [13.841, 8.036, 2.739], [0.059, 4.524, 4.455], [3.603, 2.207, 0.79], [5.44, 4.697, 2.649], [13.763, 13.835, 4.668], [6.262, 12.878, 7.044], [11.988, 10.905, 3.568], [10.239, 12.731, 0.32], [2.04, 10.886, 10.621], [1.993, 2.739, 10.225], [12.216, 0.124, 8.11], [9.27, 8.065, 4.076], [8.191, 10.948, 2.212], [3.995, 8.003, 9.315], [6.031, 11.205, 10.668], [9.915, 13.372, 4.738], [8.8, 3.422, 1.794], [0.943, 0.834, 6.785], [3.802, 14.162, 8.518], [11.04, 1.367, 2.109], [10.182, 10.319, 12.017], [6.078, 7.826, 12.548], [13.339, 11.823, 12.709], [10.607, 7.385, 7.456]]}}, "run_times": ["melt and quench on a learned NEP in LAMMPS, and an anneal on PET-MAD-S 1.6, 6 runs (100 atoms): 683 to 1,050 s each on 4 vCPUs (AMD EPYC, Intel Xeon).", "r²SCAN+rVV10 relaxation in VASP, 6 runs (100 atoms): 631 to 5,001 s each on 16 vCPUs (AMD EPYC, Intel Xeon).", "r²SCAN response to a field in VASP, with no result: 101 s on 16 vCPUs (AMD EPYC).", "r²SCAN+rVV10 elastic constants in VASP, 6 runs (100 atoms): 902 to 1,855 s each on 16 vCPUs (AMD EPYC, Intel Xeon).", "HSE06 levels in VASP, 4 runs (100 atoms): 187 to 274 s each on 16 vCPUs (AMD EPYC).", "r²SCAN optical spectrum in VASP, 4 runs (100 atoms): 440 to 1,017 s each on 16 vCPUs (AMD EPYC, Intel Xeon).", "r²SCAN response to a field in VASP, 3 runs (100 atoms): 1,419 to 2,109 s each on 16 vCPUs (AMD EPYC).", "r²SCAN+rVV10 force constants in VASP, 3 runs (100 atoms): 590 to 809 s each on 16 vCPUs (AMD EPYC)."]}